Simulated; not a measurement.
{"formula": "Y11Nb3O24", "space_group": "P1", "property": "surface energy and band edges", "of": {"face": "(-1 1 2)", "terminations": ["O, with 5 O at 0.16 Å beneath it as cut", "O, with 3 O at 0.12 Å beneath it as cut"]}, "method": {"name": "r²SCAN on a slab, with HSE06 for the band edges that are marked so", "program": "dft", "known_error": "In our tests on ten faces, ionisation energies were on average 0.4 eV off in HSE06 and 0.8 in r²SCAN, and up to 1.1 and 1.7 too low (MgO), and seven faces' affinities 0.3 and 0.4 eV off on average, and up to 0.9 and 1.2; the surface energy is untested."}, "notes": ["The band edges are the crystal's own, and leave out the face's states in the gap, which either side may hold.", "The cut breaks 10.9 Y–O (2.16 to 3.07 Å) and 3.0 Nb–O (1.94 to 2.33 Å) bonds per nm², for the two new faces together.", "The slab's two sides differ, so its energy and stress are their means, and any pair of numbers is in the order of the terminations.", "The slab is bare and stoichiometric. A learned potential (PET-OMat) chose its cut and starting positions, from which r²SCAN relaxed it, with its middle held. A reconstruction may have been missed.", "The remaining notes are on the crystal's structure and ground state.", "In a wide-gap oxide of Ti, V, Nb, Ta, Mo or W, the gap in r²SCAN is typically 0 to 15% below the measured edge of absorption, by our tests."], "values": {"mean_surface_energy_J_per_m2": 0.93, "ionisation_energy_eV": [6.49, 6.46], "electron_affinity_eV": [2.76, 2.73], "ionisation_energy_hse06_eV": [7.23, 7.18], "electron_affinity_hse06_eV": [2.41, 2.37], "filled_surface_states_above_valence_top_eV": 0.5, "mean_tensile_surface_stress_averaged_over_directions_N_per_m": 1.8, "outer_atoms_move_out_from_slab_middle_A": [{"O": -0.07}, {"O": -0.21}]}, "structure": {"cell": {"a": 8.298, "b": 8.341, "c": 8.4, "alpha": 70.84, "beta": 72.43, "gamma": 71.55}, "sites": [["Y", "1a", 0, 0, 0], ["Y", "1a", 0.0204, 0.8065, 0.6688], ["Y", "1a", 0.1928, 0.3597, 0.8846], ["Y", "1a", 0.2224, 0.1716, 0.547], ["Y", "1a", 0.3222, 0.9756, 0.2096], ["Y", "1a", 0.4964, 0.4984, 0.4829], ["Y", "1a", 0.5272, 0.3044, 0.1543], ["Y", "1a", 0.6888, 0.8657, 0.3792], ["Y", "1a", 0.715, 0.6658, 0.0452], ["Y", "1a", 0.8331, 0.4644, 0.6923], ["Y", "1a", 0.8868, 0.1964, 0.3512], ["Nb", "1a", 0.1001, 0.5956, 0.2815], ["Nb", "1a", 0.4001, 0.6835, 0.8271], ["Nb", "1a", 0.6059, 0.0815, 0.7666], ["O", "1a", 0.0108, 0.3782, 0.4073], ["O", "1a", 0.034, 0.2408, 0.7827], ["O", "1a", 0.0963, 0.1706, 0.1104], ["O", "1a", 0.1175, 0.0065, 0.4537], ["O", "1a", 0.1865, 0.802, 0.1727], ["O", "1a", 0.2107, 0.8894, 0.7831], ["O", "1a", 0.2713, 0.5255, 0.0262], ["O", "1a", 0.2862, 0.5992, 0.6936], ["O", "1a", 0.3163, 0.4416, 0.3597], ["O", "1a", 0.3969, 0.2278, 0.6747], ["O", "1a", 0.4436, 0.0749, 0.354], ["O", "1a", 0.4725, 0.1635, 0.9811], ["O", "1a", 0.5074, 0.8576, 0.8767], ["O", "1a", 0.5357, 0.7502, 0.2789], ["O", "1a", 0.5816, 0.6678, 0.6145], ["O", "1a", 0.6076, 0.5138, 0.9248], ["O", "1a", 0.6816, 0.417, 0.2542], ["O", "1a", 0.6988, 0.2913, 0.6364], ["O", "1a", 0.7441, 0.9874, 0.5636], ["O", "1a", 0.777, 0.0915, 0.1902], ["O", "1a", 0.8136, 0.9446, 0.8689], ["O", "1a", 0.9042, 0.7136, 0.1715], ["O", "1a", 0.9418, 0.5673, 0.8504], ["O", "1a", 0.9678, 0.6764, 0.486]], "relaxed_in": "r²SCAN", "starting_structure": "a guess, made by putting other elements into another crystal's structure, and relaxing or resizing it with learned potentials", "slab": {"atoms": 228, "thickness_A": 18.4, "surface_cell": {"a": 12.7, "b": 13.5, "gamma": 104.6}}}, "ground_state": {"method": "r²SCAN", "program": "dft", "energy_above_hull_meV_per_atom": 0, "magnetic_order": "none"}, "run_times": {"this_property": ["The learned potential PET-OMat, first guess at the structure, which DFT may not use (38 atoms): 13 s on 4 vCPUs (AMD EPYC).", "The learned potential PET-OMat, screening and relaxations of candidate slabs, 8 runs: from 10 s (at most 128 atoms) to 7.3 min (at most 128 atoms, 12 faces) on 16 vCPUs (AMD EPYC), summing to 26 min.", "r²SCAN single point, 25 runs: from 20 s (38 atoms, 32 k-points) to 10 min (114 atoms, 36 k-points, cell with vacuum) on 16 vCPUs, summing to 77 min.", "r²SCAN single point, 3 runs (228 atoms, cell with vacuum): from 12 min to 24 min (both of those: 20 k-points) on 32 vCPUs (Intel Xeon), summing to 51 min.", "r²SCAN relaxation in a fixed cell, 6 runs (4 k-points, cell with vacuum): from 1.8 min (152 atoms, 5 steps) to 10 min (228 atoms, 8 steps) on 16 vCPUs (Intel Xeon), summing to 36 min.", "r²SCAN single point with band energies, 4 runs: from 28 s (38 atoms, 3×3×3 k-mesh, bands at 1 k-point) to 14 min (228 atoms, 4 k-points, bands at 14 k-points, cell with vacuum) on 16 vCPUs (Intel Xeon), summing to 38 min.", "r²SCAN single point with band energies (38 atoms, 12 k-points, bands at 1 k-point): 35 s on 4 vCPUs (Intel Xeon).", "HSE06 single point with band energies (38 atoms, 12 k-points, bands at 7 k-points): 2.1 min on 16 vCPUs (AMD EPYC).", "HSE06 single point, 3 runs (152 atoms, 1 k-point, cell with vacuum): 2.2 to 2.6 min each on 16 vCPUs (Intel Xeon), summing to 7.2 min.", "Together these used 77 vCPU-hours.", "These runs were for 7 cuts of its faces together."]}}